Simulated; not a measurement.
{"formula": "NdCoGe", "space_group": "P4/nmm", "property": "magnetic moments under pressure", "method": {"name": "r²SCAN, from cells of slightly less and more volume with the shape and atoms relaxed, at 0 K", "program": "our DFT code", "known_error": "In our tests of r²SCAN on three strongly magnetic metals, the net moment's fall with pressure was within 12% of the measured one in two of them, but three times too small in YFe₂, and in 29 crystals whose d ln m/d ln V was 1 or more, another meta-GGA found no magnetic order in half, and typically differed by a factor of two in the rest; none of those tests used our PAW files with 4f in the core."}, "notes": ["The remaining notes are on the crystal's structure and ground state.", "Nd is calculated as trivalent, with its 4f electrons held in the core, so their moment and levels are left out. Its PAW file is pslibrary's, regenerated with an added f projector that was set by agreement with VASP.", "r²SCAN puts the magnetic metals Cr, Fe and Co too low in energy beside many of their compounds, so one that has been made can seem unstable, most of all where that element is among its competing phases.", "r²SCAN can give a metal moments that are too large, or that the real one lacks, and can choose the wrong order."], "caution": "The crystal's structure or ground state is in some doubt; see the notes after the results.", "structure": {"origin_choice": 2, "cell": {"a": 4.279, "c": 6.599}, "sites": [["Nd", "2c", 0.25, 0.25, 0.3052], ["Co", "2a", 0.75, 0.25, 0], ["Ge", "2c", 0.25, 0.25, 0.8089]], "relaxed_in": "r²SCAN", "starting_structure": "a measured one from the Crystallography Open Database"}, "values": {"log_moment_slope_with_log_volume": 1.03, "hydrostatic_bulk_modulus_GPa": 76.0}, "ground_state": {"method": "r²SCAN", "program": "our DFT code", "energy_above_hull_meV_per_atom": 26, "magnetic_order_without_4f_moments": "antiferromagnetic"}, "notes_on_the_results": {"notes": ["With 2% less and more volume (steps of 0.02 in ln V), and the shape and atoms relaxed, in the same magnetic order, the pressure changes by +1.59 and −1.45 GPa, which is a bulk modulus of 76.0 GPa. Each 1% of volume changes a by 0.32% and c by 0.36%.", "The integral of the spin density's size, which is 0.62 μB per atom, changes by −2.16% when squeezed and by +1.94% when stretched, so d ln m/d ln V is 1.03.", "The remaining notes are on the crystal's structure and ground state.", "Learned potentials relaxed some other structures of this formula and put them higher, and DFT didn't calculate them, so one may still be lower.", "In its magnetic order, a distortion shifts atoms by up to 0.04 Å, which is averaged out in the structure that is given."]}, "run_times": {"this_property": ["Our DFT code, r²SCAN relaxation in a fixed cell, 9 runs (24 atoms, 192 k-points, spin-polarised): from 69 s (2 steps) to 2.4 min (5 steps) on 16 vCPUs (AMD EPYC), summing to 14 min."]}}